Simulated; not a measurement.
{"formula": "Fr3Rb2AtO6", "space_group": "C2/m", "property": "electric field gradients and quadrupole couplings", "method": {"name": "r²SCAN", "program": "dft", "known_error": "In our tests on 74 crystals, 83 quadrupole couplings of various elements lay typically 10% from the measured ones, and within 25% four times in five, though small ones can be far off."}, "notes": ["The gradients are for atoms at rest. Vzz is the tensor's principal value of largest size. A coupling is the size of eQVzz/h, for the isotope's tabulated quadrupole moment Q (Stone, IAEA, INDC(NDS)-0833, 2021). A site's number counts its element's sites in the structure's order.", "Spin–orbit coupling is left out, which can move the gradients at and beside At. In our tests it moved some heavy elements' by next to nothing, and Bi's in Bi₂Se₃ by over half.", "We haven't compared a gradient at Fr1, Fr2 and At with measurement, so the known error doesn't cover it.", "The remaining notes are on the crystal's structure and ground state.", "Nearly all the compounds of At and Fr from which the hull is built are copies of like elements' compounds, so a missing competing phase is likelier than usual.", "Spin–orbit coupling, left out unless a result names it, is strong in At. In our r²SCAN tests it raised four astatides' formation energies by 0.2 eV per At atom, lowered KAtF₄'s by as much, and narrowed the astatides' gaps by up to 0.9 eV.", "The gap in r²SCAN is typically 20 to 30% too narrow, by our tests."], "values": {"sites": {"Fr1": {"Vzz_1e21_V_per_m2": -71.4, "asymmetry": 0.12}, "Fr2": {"Vzz_1e21_V_per_m2": -43.1, "asymmetry": 0.36}, "Rb": {"Vzz_1e21_V_per_m2": 11.0, "asymmetry": 0.18, "Vzz_axis": "at 69° to its shortest bond (to O)", "isotope": "87Rb", "quadrupole_coupling_size_MHz": 35.6, "highest_NQR_line_MHz": 17.9}, "At": {"Vzz_1e21_V_per_m2": 2.72, "asymmetry": 0.15}, "O1": {"Vzz_1e21_V_per_m2": 15.0, "asymmetry": 0.01, "isotope": "17O", "quadrupole_coupling_size_MHz": 9.31, "highest_NQR_line_MHz": 2.79}, "O2": {"Vzz_1e21_V_per_m2": 15.6, "asymmetry": 0.01, "isotope": "17O", "quadrupole_coupling_size_MHz": 9.67, "highest_NQR_line_MHz": 2.9}}}, "structure": {"cell": {"a": 6.952, "b": 12.061, "c": 6.957, "beta": 107.96}, "sites": [["Fr", "2a", 0, 0, 0], ["Fr", "4g", 0, 0.3276, 0], ["Rb", "4h", 0, 0.1666, 0.5], ["At", "2d", 0, 0.5, 0.5], ["O", "4i", 0.3254, 0, 0.6877], ["O", "8j", 0.1778, 0.3813, 0.6711]], "relaxed_in": "r²SCAN", "starting_structure": "a guess, made by putting other elements into another crystal's structure, with its cell estimated from like compounds, by learned potentials and a fit to DFT's volumes"}, "ground_state": {"method": "r²SCAN", "program": "dft", "energy_above_hull_meV_per_atom": 3, "magnetic_order": "none"}, "run_times": {"this_property": ["r²SCAN single point with electric field gradients (12 atoms, 135 k-points): 17 s on 4 vCPUs (AMD EPYC)."]}}